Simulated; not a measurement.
{"material": "amorphous Ge₃₀Si₃₀Se₄₀", "nominal_atomic_percent": {"Ge": 30.0, "Se": 40.0, "Si": 30.0}, "how_its_cells_were_made": "A learned potential (a NEP) cooled 6 melts of about 100 atoms (starting temperature 1200 K) at 0.7 K/ps, under 0.3 GPa, and another, PET-MAD, annealed them. VASP, in r²SCAN+rVV10 without spin, then relaxed each glass's atoms and volume at 0 K. The melts were cooled under a load, which was chosen to bring six trial glasses near their measured densities. So fast a quench leaves more disorder than a real glass has, and the composition may really crystallise or unmix.", "cell": "Number 6 of 6. One cell's values scatter about the glass's.", "atoms_in_the_cell": {"Ge": 30, "Se": 40, "Si": 30}, "structure": {"method": "A learned potential's quench, last relaxed in r²SCAN+rVV10 by our DFT code.", "cubic_cell_side_angstrom": 13.687, "positions_angstrom": {"Ge": [[7.61, 1.79, 5.15], [13.48, 0.7, 3.08], [0.68, 4.0, 5.43], [12.59, 2.56, 4.31], [12.7, 13.57, 13.06], [6.16, 6.23, 5.22], [4.71, 0.68, 7.61], [5.89, 5.49, 11.04], [4.6, 7.88, 4.33], [1.14, 7.67, 4.29], [3.01, 6.31, 3.28], [7.54, 5.3, 3.31], [2.99, 2.28, 8.64], [0.52, 11.49, 12.91], [5.38, 7.74, 1.0], [9.12, 7.19, 0.15], [2.25, 0.63, 2.72], [3.07, 6.69, 0.77], [13.56, 1.6, 0.81], [0.17, 12.61, 10.63], [11.02, 5.7, 5.48], [10.32, 10.51, 0.07], [5.65, 9.53, 2.78], [0.68, 3.16, 7.78], [11.16, 3.56, 2.53], [3.06, 4.16, 4.53], [8.73, 9.13, 12.33], [10.02, 5.65, 3.32], [4.05, 4.0, 10.13], [8.91, 0.38, 0.9]], "Se": [[8.03, 12.23, 11.42], [6.54, 4.44, 13.27], [12.26, 10.05, 12.32], [1.54, 12.67, 5.71], [10.96, 4.36, 9.08], [7.97, 5.43, 9.93], [13.51, 11.27, 8.64], [12.59, 3.73, 0.61], [4.72, 11.24, 9.94], [4.85, 4.38, 6.2], [13.46, 5.95, 10.99], [2.9, 5.67, 8.75], [2.7, 12.02, 2.31], [8.94, 2.19, 11.47], [5.11, 10.97, 13.43], [13.54, 6.99, 7.75], [7.98, 8.77, 3.34], [2.29, 9.08, 1.09], [2.34, 0.49, 10.28], [2.84, 4.43, 12.18], [7.51, 10.84, 6.86], [12.91, 7.03, 0.97], [10.9, 9.49, 5.92], [12.21, 0.62, 10.84], [10.19, 12.13, 8.68], [9.66, 8.47, 9.17], [6.87, 0.55, 8.75], [12.92, 1.17, 7.68], [12.89, 10.48, 3.06], [8.1, 7.09, 6.43], [8.04, 3.55, 6.85], [2.26, 1.66, 0.57], [5.3, 12.18, 4.9], [5.46, 0.78, 12.31], [2.78, 9.45, 7.48], [7.85, 12.85, 2.66], [2.9, 8.21, 11.33], [5.36, 2.32, 2.07], [10.21, 5.37, 12.64], [5.71, 8.21, 8.85]], "Si": [[1.84, 11.51, 7.68], [9.44, 0.37, 5.75], [5.76, 12.27, 11.71], [2.83, 9.2, 5.23], [9.55, 10.18, 7.65], [13.16, 5.03, 8.9], [10.31, 3.86, 6.91], [9.58, 10.2, 4.15], [10.83, 9.63, 2.31], [7.14, 6.2, 1.12], [7.34, 2.95, 3.09], [5.19, 7.86, 11.1], [7.75, 0.52, 12.5], [0.44, 8.53, 2.18], [8.35, 12.91, 7.52], [3.93, 1.99, 3.85], [3.44, 12.74, 8.85], [11.31, 1.85, 6.18], [5.31, 0.79, 5.34], [11.81, 12.67, 2.71], [2.07, 6.11, 10.82], [7.76, 7.29, 8.66], [10.8, 7.37, 1.87], [9.12, 2.61, 1.6], [3.09, 11.49, 4.49], [6.29, 9.04, 12.89], [13.39, 6.23, 5.6], [9.73, 12.53, 3.98], [10.85, 12.79, 0.57], [8.82, 3.7, 13.19]]}}, "density": {"method": "The volume that VASP's r²SCAN+rVV10 gave after the learned potential's quench.", "known_error": "It was about 4% under the measured density in 32 chalcogenide glasses and films.", "g_per_cm3": 4.0}, "thermal_conductivity": {"method": "Calculated by the harmonic theory of Allen and Feldman, in r²SCAN+rVV10 without spin, by our plane-wave PAW DFT code. That relaxed the cell's atoms again at its volume, to 0.003 eV/Å, and found its force constants by perturbation theory, at 300 eV and Γ. They were interpolated to 4×4×4 wavevectors. The long-ranged forces of the Born charges are left out in this cell, where the filled and empty levels at that k-point, which may be a defect's, lie within 0.5 eV, and the levels there are smeared by 0.05 eV. A mode's diffusivity sums its couplings to the others by the heat flux, and we gave that sum's delta function a Gaussian's standard deviation of 0.56 meV, which is four spacings of the lower half of the modes. The modes have Bose–Einstein statistics, and the structure is frozen at every temperature. Anharmonicity, the long free paths of sound waves, any electrons' heat and a film's interfaces are left out.", "known_error": "It usually reads low, and it failed its check on changes. For about 35 chalcogenide glasses and films at room temperature, it gave a median of about 0.75 of the measured value, and 0.6 to 1.15 for eight in ten. Most bulk selenides read about 0.7, as did Ge₂Sb₂Te₅, the best-measured film, while one laboratory's films and two Te-rich glasses mostly read high. It followed the changes among bulk Ge–Ga–Se glasses, but among like tellurides it did worse than assuming none. Other temperatures are unchecked, and many such glasses soften or crystallise below 600 K.", "at_300_k_w_per_m_k": 0.218, "along_x_y_and_z_at_300_k_w_per_m_k": [0.221, 0.238, 0.195], "by_temperature_w_per_m_k": {"100 K": 0.183, "150 K": 0.202, "200 K": 0.21, "250 K": 0.215, "300 K": 0.218, "400 K": 0.221, "500 K": 0.222, "600 K": 0.223}}, "run_times": ["r²SCAN+rVV10 relaxation, perturbation theory and Allen–Feldman sums in our DFT code (100 atoms): 603 s on 16 vCPUs (AMD EPYC)."]}